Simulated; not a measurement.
{"material": "ZrTe₃ on In₂AsP(001)", "family": "metallic compounds on III–V and II–VI semiconductors", "design": {"semiconductor": "In2AsP", "face": "(001)", "contact": "ZrTe3"}, "name": "ZrTe₃ on In₂AsP(001)", "semiconductor": "In2AsP", "semiconductor_face": "(001)", "contact": "ZrTe3", "contact_structure": "relaxed from COD 1559502", "contact_space_group": "P2_1/m", "spin": "none, so any magnetic order is left out", "terminating_element": null, "segregated_element": null, "method": "Periodic cells of alternating semiconductor and contact, each with two interfaces and its own orientation of the contact, which takes the strain. The learned potential PET-MAD chose each cell's endings and arrangement. Our DFT code then relaxed all but the semiconductor's middle in r²SCAN (PAW, 480 eV). A barrier joins r²SCAN's Fermi level to the bulk's HSE06 band edges through the electrostatic potential in that middle, with spin–orbit coupling in the valence edge. It and the interface energy are means of the cell's two interfaces. The interface energy is against the bulk semiconductor and the strained contact, whose strain energy is the learned potential's, at the chemical potentials given, which are in the middle of any range that is left free, and against the pure element for any added atoms. That with no reservoir has each cell at the potentials that favour it least, of those that the two crystals allow with the difference between the two mixed elements held as given. A relaxation has settled once its forces are under 0.12 eV/Å and the next step promises under 0.03 eV, or once they are under 0.35 eV/Å and two steps have gained under 0.03 eV.", "check_against_measurements": {"summary": "This method failed its comparison with measurements on such contacts. Against 47 published barriers of cleanly laid contacts on III–V crystals, nearly all pure metals and two on an antimony-covered face, it was 0.30 eV off (root mean square), and 0.19 eV too low on average. The difference between two contacts on one crystal was 0.22 eV off, which is worse than the 0.17 eV of predicting none, though the difference between two semiconductors under one metal did beat that. These compounds, the ordered alloys and interface energies are unchecked. So these values are this method's, and aren't known to be a real contact's.", "properties": {}}, "notes": ["with one cell, the barrier is that of the arrangement found, and another search could give a different one", "arsenic's chemical potential is against its layers as r²SCAN relaxed them, which lie much further apart than in grey arsenic", "every interface is clean and at 0 K; the search lets the outer 3 to 4 Å of each crystal mix, which for a reactive metal can take up most or all of the contact, as that may be only 11 Å thick", "the search is short and can miss the lowest arrangement, and the barriers have no image lowering or band bending", "the k-mesh is shifted to leave out the zone's centre, so states at a band's very edge aren't sampled; a negative barrier means that the Fermi level lies in the band, and its size is rough", "VASP supplied the band edges' small steps from the k-mesh to the true extrema, and the spin–orbit shift", "the two mixed elements' chemical potentials differ as the energies of formation of InAs and InP do, or as nearly as the contact allows", "In₂AsP is an ordered crystal, which stands for the alloy with equal parts"], "caution": "Some of these results are doubtful; see the notes after them.", "electron_barrier_eV": -0.17, "hole_barrier_eV": 0.92, "hse06_band_gap_eV": 0.75, "interface_energy_J_per_m2": 0.31, "interface_energy_with_no_reservoir_J_per_m2": 0.96, "values_are": "means over the cells", "cells_without_a_result": 0, "barrier_standard_error_eV": 0.14, "barrier_standard_error_is": "from the 0.14 eV by which such a contact's cells usually scatter", "chemical_potentials_against_the_elements_eV": {"In": -0.37, "As": -0.39, "P": -0.37, "Zr": -1.65, "Te": -0.55}, "cells": [{"contact_face": "(001)", "contact_strains_percent": [0.5, 0.2], "area_angstrom2": 72.2, "formula": "As20In40P16Te26Zr6", "electron_barrier_eV": -0.17, "hole_barrier_eV": 0.92, "interface_energy_J_per_m2": 0.31, "k_mesh": [4, 2, 1], "largest_force_eV_per_angstrom": 0.075, "relaxation_settled": true, "thickest_mixed_layer_angstrom": 0.0, "contact_atoms": 32, "contact_atoms_over_3.6_angstrom_from_the_semiconductors": 24, "structure_from_the_learned_potential": {"lattice_angstrom": [[4.247, 4.248, 0.0], [-8.495, 8.496, 0.0], [4.032, 0.173, 44.893]], "species": ["Te", "Te", "Te", "Te", "In", "In", "In", "In", "As", "As", "As", "As", "In", "In", "In", "In", "P", "P", "P", "P", "In", "In", "In", "In", "As", "As", "As", "As", "In", "In", "In", "In", "P", "P", "P", "P", "In", "In", "In", "In", "As", "As", "As", "As", "In", "In", "In", "In", "P", "P", "P", "P", "In", "In", "In", "In", "As", "As", "As", "As", "In", "In", "In", "In", "P", "P", "P", "P", "In", "In", "In", "In", "As", "As", "As", "As", "In", "In", "In", "In", "Te", "Te", "Te", "Te", "Te", "Te", "Te", "Te", "Te", "Te", "Zr", "Zr", "Zr", "Te", "Te", "Te", "Te", "Te", "Te", "Zr", "Zr", "Zr", "Te", "Te", "Te", "Te", "Te", "Te"], "cartesian_positions_angstrom": [[-0.441, 2.138, -13.969], [-3.472, 10.605, -13.862], [-0.797, 6.41, -13.765], [-3.714, 6.36, -13.727], [0.032, 0.019, -12.238], [-0.096, 4.114, -12.088], [-4.159, 8.659, -12.018], [-0.044, 8.477, -11.9], [2.128, 4.221, -10.642], [-6.37, 8.565, -10.589], [-2.128, 4.193, -10.436], [-2.136, 8.532, -10.372], [-2.125, 6.351, -8.92], [-2.12, 10.724, -8.947], [2.122, 2.156, -8.984], [2.122, 6.283, -8.961], [0.0, 6.372, -7.501], [-4.247, 6.372, -7.501], [-4.247, 10.62, -7.501], [0.0, 2.124, -7.501], [0.0, 8.496, -6.048], [-4.247, 8.496, -6.048], [0.0, 0.0, -6.048], [0.0, 4.248, -6.048], [-2.124, 8.496, -4.501], [-6.371, 8.496, -4.501], [2.124, 4.248, -4.501], [-2.124, 4.248, -4.501], [-2.124, 6.372, -2.952], [-2.124, 10.62, -2.952], [2.124, 2.124, -2.952], [2.124, 6.372, -2.952], [0.0, 6.372, -1.5], [-4.247, 6.372, -1.5], [-4.247, 10.62, -1.5], [0.0, 2.124, -1.5], [0.0, 8.496, -0.047], [-4.247, 8.496, -0.047], [0.0, 0.0, -0.047], [0.0, 4.248, -0.047], [-2.124, 8.496, 1.5], [-6.371, 8.496, 1.5], [2.124, 4.248, 1.5], [-2.124, 4.248, 1.5], [-2.124, 6.372, 3.048], [-2.124, 10.62, 3.048], [2.124, 2.124, 3.048], [2.124, 6.372, 3.048], [0.0, 6.372, 4.501], [-4.247, 6.372, 4.501], [-4.247, 10.62, 4.501], [0.0, 2.124, 4.501], [0.0, 8.496, 5.954], [-4.247, 8.496, 5.954], [0.0, 0.0, 5.954], [0.0, 4.248, 5.954], [-2.124, 8.496, 7.501], [-6.371, 8.496, 7.501], [2.124, 4.248, 7.501], [-2.124, 4.248, 7.501], [-2.086, 6.375, 9.051], [-2.136, 10.619, 9.051], [2.08, 2.122, 9.049], [2.128, 6.373, 9.048], [-4.228, 6.354, 10.467], [-4.287, 10.634, 10.481], [0.035, 6.353, 10.524], [-0.027, 2.13, 10.533], [-4.274, 8.488, 11.88], [-4.138, 4.254, 11.942], [4.136, 4.238, 11.967], [0.02, 4.245, 12.018], [-2.093, 8.472, 13.352], [-6.427, 8.478, 13.412], [-2.071, 4.242, 13.612], [2.09, 4.238, 13.661], [-2.146, 10.568, 14.879], [-1.973, 6.463, 15.018], [1.97, 2.003, 15.077], [-2.123, 2.141, 15.251], [-4.275, 6.93, 16.719], [-4.217, 9.834, 16.741], [-0.035, 7.094, 16.883], [0.006, 1.652, 16.973], [-2.856, 7.228, 20.565], [-5.722, 10.046, 20.598], [-0.012, 4.413, 20.541], [-0.918, 9.185, 20.601], [-3.773, 11.989, 20.57], [1.919, 6.354, 20.606], [-3.317, 9.61, 22.291], [2.344, 3.95, 22.293], [-0.478, 6.779, 22.291], [-5.428, 7.498, 23.406], [0.234, 1.834, 23.411], [-2.593, 4.668, 23.408], [-1.898, 8.202, 24.489], [-4.729, 11.03, 24.486], [0.932, 5.366, 24.49], [-4.013, 6.086, 25.604], [-6.839, 8.909, 25.602], [-1.181, 3.247, 25.604], [-6.414, 6.502, 27.278], [-0.774, 0.806, 27.236], [-3.601, 3.659, 27.253], [-4.496, 8.449, 27.369], [1.146, 2.758, 27.397], [-1.669, 5.607, 27.38]]}, "structure_relaxed_in_r2scan": {"lattice_angstrom": [[4.247, 4.248, 0.0], [-8.495, 8.496, 0.0], [4.011, 0.119, 45.204]], "species": ["Te", "Te", "Te", "Te", "In", "In", "In", "In", "As", "As", "As", "As", "In", "In", "In", "In", "P", "P", "P", "P", "In", "In", "In", "In", "As", "As", "As", "As", "In", "In", "In", "In", "P", "P", "P", "P", "In", "In", "In", "In", "As", "As", "As", "As", "In", "In", "In", "In", "P", "P", "P", "P", "In", "In", "In", "In", "As", "As", "As", "As", "In", "In", "In", "In", "P", "P", "P", "P", "In", "In", "In", "In", "As", "As", "As", "As", "In", "In", "In", "In", "Te", "Te", "Te", "Te", "Te", "Te", "Te", "Te", "Te", "Te", "Zr", "Zr", "Zr", "Te", "Te", "Te", "Te", "Te", "Te", "Zr", "Zr", "Zr", "Te", "Te", "Te", "Te", "Te", "Te"], "cartesian_positions_angstrom": [[-0.408, 2.145, -13.969], [-3.63, 10.592, -13.907], [-0.764, 6.411, -13.764], [-3.637, 6.338, -13.734], [0.015, 0.008, -12.256], [-0.083, 4.105, -12.079], [-4.183, 8.651, -12.036], [-0.032, 8.479, -11.901], [2.132, 4.221, -10.621], [-6.388, 8.54, -10.588], [-2.125, 4.186, -10.431], [-2.145, 8.536, -10.392], [-2.125, 6.354, -8.93], [-2.12, 10.714, -8.947], [2.123, 2.14, -8.987], [2.122, 6.276, -8.954], [0.0, 6.372, -7.501], [-4.247, 6.372, -7.501], [-4.247, 10.62, -7.501], [0.0, 2.124, -7.501], [0.0, 8.496, -6.048], [-4.247, 8.496, -6.048], [0.0, 0.0, -6.048], [0.0, 4.248, -6.048], [-2.124, 8.496, -4.501], [-6.371, 8.496, -4.501], [2.124, 4.248, -4.501], [-2.124, 4.248, -4.501], [-2.124, 6.372, -2.952], [-2.124, 10.62, -2.952], [2.124, 2.124, -2.952], [2.124, 6.372, -2.952], [0.0, 6.372, -1.5], [-4.247, 6.372, -1.5], [-4.247, 10.62, -1.5], [0.0, 2.124, -1.5], [0.0, 8.496, -0.047], [-4.247, 8.496, -0.047], [0.0, 0.0, -0.047], [0.0, 4.248, -0.047], [-2.124, 8.496, 1.5], [-6.371, 8.496, 1.5], [2.124, 4.248, 1.5], [-2.124, 4.248, 1.5], [-2.124, 6.372, 3.048], [-2.124, 10.62, 3.048], [2.124, 2.124, 3.048], [2.124, 6.372, 3.048], [0.0, 6.372, 4.501], [-4.247, 6.372, 4.501], [-4.247, 10.62, 4.501], [0.0, 2.124, 4.501], [0.0, 8.496, 5.954], [-4.247, 8.496, 5.954], [0.0, 0.0, 5.954], [0.0, 4.248, 5.954], [-2.124, 8.496, 7.501], [-6.371, 8.496, 7.501], [2.124, 4.248, 7.501], [-2.124, 4.248, 7.501], [-2.088, 6.375, 9.048], [-2.132, 10.619, 9.049], [2.087, 2.121, 9.045], [2.128, 6.372, 9.043], [-4.227, 6.362, 10.468], [-4.282, 10.632, 10.479], [0.032, 6.356, 10.518], [-0.024, 2.136, 10.523], [-4.269, 8.492, 11.892], [-4.145, 4.256, 11.934], [4.139, 4.244, 11.951], [0.016, 4.247, 12.01], [-2.087, 8.474, 13.359], [-6.431, 8.493, 13.404], [-2.085, 4.234, 13.592], [2.098, 4.253, 13.631], [-2.144, 10.585, 14.87], [-1.972, 6.447, 15.018], [1.98, 2.029, 15.066], [-2.119, 2.14, 15.258], [-4.288, 6.981, 16.705], [-4.205, 9.852, 16.738], [-0.038, 7.004, 16.892], [0.023, 1.691, 16.958], [-2.882, 7.199, 20.591], [-5.733, 10.03, 20.595], [-0.05, 4.38, 20.576], [-0.901, 9.191, 20.576], [-3.743, 12.005, 20.572], [1.933, 6.357, 20.582], [-3.312, 9.607, 22.34], [2.345, 3.95, 22.34], [-0.474, 6.78, 22.338], [-5.435, 7.488, 23.474], [0.227, 1.822, 23.478], [-2.6, 4.657, 23.478], [-1.892, 8.198, 24.498], [-4.727, 11.026, 24.499], [0.937, 5.364, 24.502], [-4.019, 6.08, 25.637], [-6.844, 8.898, 25.637], [-1.188, 3.241, 25.636], [-6.424, 6.495, 27.39], [-0.771, 0.816, 27.373], [-3.599, 3.666, 27.384], [-4.445, 8.48, 27.405], [1.203, 2.804, 27.416], [-1.613, 5.647, 27.408]]}}], "notes_on_the_results": {"notes": ["at electron barriers under 0.10 eV the Fermi level is inside r²SCAN's own conduction band, whose electrons may hold the barrier up", "the search could add or remove atoms at the chemical potentials given, as if from a reservoir, and the interface energy includes what that gained; had the two crystals been their only source, with pure elements left over or the alloy's proportions shifted, the same cells would give 0.96 J/m², or less if those elements reacted in turn", "along (001) this ordered alloy is a stack of pure planes, and the search tried only three of each face's four endings, so which parent compound's layer meets the contact, and a surplus of up to a plane, may come from that limit or from only a slight preference"]}, "run_times": ["structure search with the learned potential PET-MAD (108 atoms): 608 s on 16 vCPUs (AMD EPYC).", "r²SCAN relaxation in our DFT code (108 atoms): 279 s on 16 vCPUs (Intel Xeon).", "r²SCAN single point in our DFT code (108 atoms): 302 s on 16 vCPUs (AMD EPYC)."]}